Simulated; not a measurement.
{"formula": "NaSr3Be3(BO3)3F4", "space_group": "R3m", "property": "surface energy and band edges", "of": {"face": "(0 1 -1 2)", "terminations": ["F, with Sr at 0.46 Å, 2 F (out of OF2) at 1.07 Å and Na at 2.00 Å beneath it as cut", "O (out of OF2), with Be2B at 0.29 Å, 2 O at 0.42 Å, F at 0.81 Å and BeO2 at 1.35 Å beneath it as cut"]}, "method": {"name": "r²SCAN on a slab", "program": "dft"}, "notes": ["The cut isn't flat, but goes round some atoms.", "The cut breaks 11.4 Sr–O (2.64 to 3.00 Å), 5.7 Sr–F (2.53 Å) and 2.9 Be–O (1.58 Å) bonds per nm², for the two new faces together.", "The slab's two sides differ, so its energy and stress are their means, and any pair of numbers is in the order of the terminations.", "The slab is bare and stoichiometric. A learned potential (PET-OMat) chose its cut.", "The remaining notes are on the crystal's structure and ground state.", "The gap in r²SCAN is typically 20 to 30% too narrow, by our tests."], "caution": "Some of these results are doubtful; see the notes after them.", "structure": {"cell": {"a": 10.506, "c": 8.373}, "sites": [["Na", "3a", 0, 0, 0.0003], ["Sr", "9b", 0.1308, 0.8692, 0.6671], ["Be", "9b", 0.242, 0.758, 0.9687], ["B", "9b", 0.1556, 0.8444, 0.1921], ["O", "9b", 0.2297, 0.7703, 0.1554], ["O", "18c", 0.0059, 0.2413, 0.2095], ["F", "3a", 0, 0, 0.2788], ["F", "9b", 0.2397, 0.7603, 0.4977]], "relaxed_in": "r²SCAN", "starting_structure": "a measured one from the Crystallography Open Database", "slab": {"atoms": 115, "thickness_A": 19.0, "surface_cell": {"a": 6.68, "b": 10.51, "gamma": 90.0}}}, "values": {"mean_surface_energy_J_per_m2": null, "ionisation_energy_eV": null, "electron_affinity_eV": null}, "ground_state": {"method": "r²SCAN", "program": "dft", "energy_above_hull_meV_per_atom": 44, "magnetic_order": "none"}, "notes_on_the_results": {"notes": ["As cut, the slab has an electric field inside, from a polar cut or from charge that passes between its sides, and it wasn't relaxed. Another termination of this face needn't have one. Such a field tilts a slab's levels, and makes its energy depend on its thickness. So its figures are unreliable, and none is given as a value."], "on_the_method": {"known_error": "None applies, since it gives no value."}}, "run_times": {"this_property": ["The learned potential PET-OMat, first guess at the structure, which DFT may not use (23 atoms): 10 s on 4 vCPUs (AMD EPYC).", "The learned potential PET-OMat, screening and relaxations of candidate slabs, 5 runs (at most 128 atoms): from 2.2 min (1 face) to 13 min (12 faces) on 16 vCPUs, summing to 27 min.", "r²SCAN single point, 18 runs: from 17 s (46 atoms, 9 k-points, cell with vacuum) to 16 min (184 atoms, 36 k-points, cell with vacuum) on 16 vCPUs, summing to 62 min.", "r²SCAN single point, 5 runs (23 atoms): from 15 s (36 k-points) to 27 s (60 k-points) on 4 vCPUs (AMD EPYC), summing to 1.7 min.", "r²SCAN relaxation in a fixed cell (46 atoms, 6 k-points, cell with vacuum, 7 steps): 25 s on 16 vCPUs (AMD EPYC).", "r²SCAN single point with band energies (23 atoms, 3×3×3 k-mesh, bands at 1 k-point): 10 s on 4 vCPUs (AMD EPYC).", "HSE06 single point with band energies (23 atoms, 3×3×3 k-mesh, bands at 1 k-point): 16 s on 16 vCPUs (AMD EPYC).", "Together these used 24 vCPU-hours.", "These runs were for 8 cuts of its faces together."]}}